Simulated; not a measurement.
{"material": "AlN/GaN on GaN(0001)", "family": "junctions of wurtzite nitrides and oxides", "design": {"substrate": "GaN", "face": "0001", "first": "AlN", "second": "GaN"}, "junction": "AlN/GaN on GaN(0001)", "substrate": "GaN", "face": "0001", "method": "VASP. Each layer is strained to the substrate's lattice and relaxed in r²SCAN+rVV10. Its band edges are HSE06's, plus the shift that spin–orbit coupling gives the valence edge in r²SCAN. A superlattice of the two, relaxed in r²SCAN, lines them up. An alloy's conduction edge is the centre of its lowest unfolded valley.", "check_against_measurements": {"summary": "Against ten measured wurtzite junctions, all with GaN or ZnO as one side, changes in the barrier for holes were worse than predicting none. That comes from ScAlN on GaN, which missed a second-hand value (Jin et al., 2020, as quoted by Lonergan et al., 2026) by 0.79 eV. Our DFT code gives the same barrier within 0.01, and the cause is unchecked. Scandium was left out of these rules after that was seen. The other nine missed by 0.07 on average, where their measured barriers average only 0.11 and none is over 0.25, so they miss the bar too. Of four barriers for electrons, two came out at about half the measured value, and one at over twice it. Larger barriers are unchecked, and the gaps weren't scored.", "properties": {"barrier for electrons": {"bar": "missed, with only four measured junctions against the six needed, which were 0.18 eV off on barriers that average 0.33", "least_change_taken_as_resolved": "0.35 eV"}, "barrier for holes": {"bar": "missed, with an error in a change of 0.25 eV, or 0.09 without one junction with scandium, where predicting no change has 0.17 and the bar is half of that", "least_change_taken_as_resolved": "0.35 eV"}}, "failed": {"barrier for holes, counting one junction with scandium, which was then left out of the family": "an error in a change of 0.25 eV, against a bar of 0.09 and 0.17 for predicting no change"}}, "limits": "The atoms are at rest and the interfaces abrupt. Each layer is taken as coherent and uniform, whether or not it could be grown so. This method's gaps are mostly too small, by up to about 0.3 eV in cubic III–V compounds, 0.5 in cubic II–VI ones and 0.9 in ZnO, so it can close a narrow gap that is really open. On this polar face the layers' polarisation gives them fields. The barriers are the steps at the interfaces, without those.", "definition": "A barrier is the step in energy that a carrier meets in passing from the first layer into the second, as the mean of the superlattice's two interfaces. For electrons it is the second layer's conduction edge less the first's, and for holes the first layer's valence edge less the second's.", "barriers_eV": {"HSE06": {"electrons": -1.37, "holes": -0.486}, "HSE06 with spin–orbit coupling": {"electrons": -1.37, "holes": -0.487}}, "alignment_as_calculated": "of type I, with both carriers in the second layer", "fields_along_0001_in_the_superlattices_layers_MV_per_cm": [6.7, -5.7], "first_layer": {"material": "AlN", "cell": "four atoms", "unstrained_a_by_Vegards_law_A": 3.102, "mean_strain_in_plane_percent": 2.58, "strain_along_growth_axis_percent": -1.56, "mean_tensile_stress_in_plane_GPa": 11.5, "mean_bond_lengths_A": {"Al–N": 1.913}, "band_gap_eV": {"HSE06": 5.08, "HSE06 with spin–orbit coupling": 5.08}, "HSE06_valleys_above_conduction_edge_eV": {"Γ": [0.0], "U": [1.04, 1.04, 1.04], "K": [1.26], "M": [1.55, 1.55, 1.55]}, "r2SCAN_splitting_of_top_two_valence_bands_eV": 0.531, "structure_before_relaxing": {"cell_A": [[3.182, 0.0, 0.0], [-1.591, 2.756, 0.0], [0.0, 0.0, 4.895]], "symbols": ["Al", "N", "Al", "N"], "positions_A": [[0.0, 1.837, 1.224], [0.0, 1.837, 3.059], [1.591, 0.919, 3.671], [1.591, 0.919, 0.612]]}, "structure_after_relaxing": {"cell_A": [[3.182, 0.0, 0.0], [-1.591, 2.756, 0.0], [0.0, 0.0, 4.892]], "symbols": ["Al", "N", "Al", "N"], "positions_A": [[0.0, 1.837, 1.189], [-0.0, 1.837, 3.092], [1.591, 0.919, 3.635], [1.591, 0.919, 0.646]]}}, "second_layer": {"material": "GaN", "cell": "four atoms", "unstrained_a_by_Vegards_law_A": 3.182, "mean_strain_in_plane_percent": 0.0, "strain_along_growth_axis_percent": -0.0, "mean_tensile_stress_in_plane_GPa": 0.0, "mean_bond_lengths_A": {"Ga–N": 1.947}, "band_gap_eV": {"HSE06": 3.224, "HSE06 with spin–orbit coupling": 3.223}, "HSE06_valleys_above_conduction_edge_eV": {"Γ": [-0.0], "U": [2.18, 2.18, 2.18], "K": [3.11], "M": [3.15, 3.15, 3.15]}, "r2SCAN_splitting_of_top_two_valence_bands_eV": 0.004, "structure_before_relaxing": {"cell_A": [[3.182, 0.0, 0.0], [-1.591, 2.756, 0.0], [0.0, 0.0, 5.181]], "symbols": ["Ga", "N", "Ga", "N"], "positions_A": [[0.0, 1.837, 1.295], [0.0, 1.837, 3.238], [1.591, 0.919, 3.886], [1.591, 0.919, 0.648]]}, "structure_after_relaxing": {"cell_A": [[3.182, 0.0, 0.0], [-1.591, 2.756, 0.0], [0.0, 0.0, 5.181]], "symbols": ["Ga", "N", "Ga", "N"], "positions_A": [[0.0, 1.837, 1.291], [0.0, 1.837, 3.243], [1.591, 0.919, 3.881], [1.591, 0.919, 0.652]]}}, "superlattice_before_relaxing": {"cell_A": [[3.182, 0.0, 0.0], [-1.591, 2.756, 0.0], [0.0, 0.0, 30.22]], "symbols": ["Al", "N", "Al", "N", "Al", "N", "Al", "N", "Al", "N", "Al", "N", "Ga", "N", "Ga", "N", "Ga", "N", "Ga", "N", "Ga", "N", "Ga", "N"], "positions_A": [[0.0, 1.837, 1.189], [0.0, 1.837, 3.092], [1.591, 0.919, 3.635], [1.591, 0.919, 0.646], [0.0, 1.837, 6.081], [0.0, 1.837, 7.984], [1.591, 0.919, 8.528], [1.591, 0.919, 5.538], [0.0, 1.837, 10.974], [0.0, 1.837, 12.877], [1.591, 0.919, 13.42], [1.591, 0.919, 10.431], [0.0, 1.837, 15.968], [-0.0, 1.837, 17.92], [1.591, 0.919, 18.558], [1.591, 0.919, 15.33], [0.0, 1.837, 21.149], [-0.0, 1.837, 23.101], [1.591, 0.919, 23.739], [1.591, 0.919, 20.51], [0.0, 1.837, 26.33], [-0.0, 1.837, 28.282], [1.591, 0.919, 28.92], [1.591, 0.919, 25.691]]}, "superlattice_after_relaxing": {"cell_A": [[3.182, 0.0, 0.0], [-1.591, 2.756, 0.0], [0.0, 0.0, 30.22]], "symbols": ["Al", "N", "Al", "N", "Al", "N", "Al", "N", "Al", "N", "Al", "N", "Ga", "N", "Ga", "N", "Ga", "N", "Ga", "N", "Ga", "N", "Ga", "N"], "positions_A": [[-0.0, 1.837, 1.194], [-0.0, 1.837, 3.085], [1.591, 0.919, 3.644], [1.591, 0.919, 0.644], [-0.0, 1.837, 6.092], [-0.0, 1.837, 7.982], [1.591, 0.918, 8.541], [1.591, 0.919, 5.534], [-0.0, 1.837, 10.99], [-0.0, 1.837, 12.881], [1.591, 0.919, 13.439], [1.591, 0.919, 10.431], [0.0, 1.837, 15.968], [0.0, 1.837, 17.931], [1.591, 0.919, 18.555], [1.591, 0.919, 15.333], [0.0, 1.837, 21.141], [0.0, 1.837, 23.103], [1.591, 0.919, 23.725], [1.591, 0.919, 20.518], [0.0, 1.837, 26.308], [0.0, 1.837, 28.27], [1.591, 0.919, 28.896], [1.591, 0.919, 25.687]]}, "run_times": ["r²SCAN+rVV10 relaxation of a strained layer in VASP, 2 runs (4 atoms): 84 to 103 s each on 16 vCPUs (AMD EPYC, Intel Xeon).", "r²SCAN and HSE06 levels of a strained layer in VASP, 2 runs (4 atoms): 64 to 319 s each on 16 vCPUs (AMD EPYC, Intel Xeon).", "r²SCAN levels of a strained layer, without and with spin–orbit coupling, in VASP, 2 runs (4 atoms): 24 to 88 s each on 16 vCPUs (AMD EPYC, Intel Xeon).", "r²SCAN relaxation of the superlattice in VASP (24 atoms): 283 s on 16 vCPUs (Intel Xeon)."]}